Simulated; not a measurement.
{"formula": "LiY3Si2O8F2", "space_group": "C2/c", "property": "refractive index and optical absorption", "method": {"name": "r²SCAN by independent particles, moved to HSE06's gap, without excitons, local fields, phonons or spin–orbit coupling", "program": "dft", "known_error": "In our tests on 54 crystals with direct gaps over 1.2 eV, it missed the refractive index measured below the gap by 3% on average, while Abbe numbers were about a quarter too high, and absorption near the edge was often only half the measured."}, "notes": ["The onsets share the error of HSE06's gap. In our tests on 19 crystals other than halides to which it gave over 6 eV, HSE06 missed the measured gap, mostly an edge of absorption, by 0.65 eV on average, and was usually too narrow.", "The remaining notes are on the crystal's structure and ground state.", "The gap in r²SCAN is typically 20 to 30% too narrow, by our tests."], "values": {"refractive_index_at_long_wavelengths": 1.72, "electronic_permittivity": 2.96, "refractive_index_at_589_nm": 1.74, "refractive_index_at_589_nm_by_polarisation": {"along b": 1.73, "at 63° from a": 1.73, "at 21° from c": 1.75}, "birefringence_at_long_wavelengths": 0.026, "birefringence_at_589_nm": 0.028, "abbe_number": 68, "onset_of_direct_absorption_at_1_per_μm_eV": 7.47, "onset_above_band_gap_eV": 0.31, "onset_of_direct_absorption_at_10_per_μm_eV": 7.99, "direct_absorption_at_589_nm_per_μm": 0, "efficiency_of_an_ideal_solar_cell_0.5_μm_thick_by_direct_absorption_percent": 0.0}, "structure": {"cell": {"a": 17.666, "b": 4.882, "c": 11.624, "beta": 131.18}, "sites": [["Li", "4c", 0.25, 0.25, 0], ["Y", "4e", 0, 0.7147, 0.25], ["Y", "8f", 0.1237, 0.2978, 0.5917], ["Si", "8f", 0.1405, 0.2736, 0.2948], ["O", "8f", 0.036, 0.4142, 0.1401], ["O", "8f", 0.1324, 0.0579, 0.7876], ["O", "8f", 0.1495, 0.4219, 0.4298], ["O", "8f", 0.2243, 0.3954, 0.2908], ["F", "8f", 0.0748, 0.1086, 0.9792]], "relaxed_in": "r²SCAN", "starting_structure": "a measured one from the Crystallography Open Database"}, "ground_state": {"method": "r²SCAN", "program": "dft", "energy_above_hull_meV_per_atom": 0, "magnetic_order": "none"}, "notes_on_the_results": {"notes": ["Every transition is moved up by 1.14 eV, which makes the least direct gap 7.28 eV, as in HSE06. The band gap in HSE06 is 7.15 eV, and without phonons nothing is absorbed between the two.", "The transition across r²SCAN's least direct gap, at Γ, is weak: its Kane energy 2|p|²/m is 0.03 eV, as a mean over polarisations. The first transition at that point whose mean Kane energy is 1 eV or more lies 0.16 eV higher.", "Some polarisation reaches 1 per μm at 7.43 eV, and at 7.70 eV all of them do, a spread of 0.27 eV. The first polarisation lies at 31° from a and the last along b, 90° apart.", "Up to 14 eV, the mean ε₂, smoothed, has a peak of 5.0 at 11.0 eV."]}, "run_times": {"this_property": ["HSE06 single point with band energies (32 atoms, 24 k-points, bands at 4 k-points): 37 s on 16 vCPUs (AMD EPYC).", "r²SCAN single point with independent-particle optics, 2 runs (32 atoms, 48 k-points): 15 s (1 k-point for the optics, 91 empty bands) and 4.5 min (122 empty bands) on 16 vCPUs (AMD EPYC).", "Together these used 86 vCPU-minutes."]}}